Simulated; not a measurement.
{"formula": "NaIn2VCl6", "space_group": "Pnnm", "property": "electric field gradients and quadrupole couplings", "method": {"name": "r²SCAN+U+rVV10 (U = 1 eV on V)", "program": "dft", "known_error": "In our tests on 74 crystals, none a known magnet or with a U, 83 quadrupole couplings lay typically 10% from the measured ones, but small ones can be far off, and in four salts with nearly degenerate d orbitals Fe's Mössbauer splittings were mostly 1.6 to 3 times too large."}, "notes": ["The gradients are for atoms at rest. Vzz is the tensor's principal value of largest size. A coupling is the size of eQVzz/h, for the isotope's tabulated quadrupole moment Q (Stone, IAEA, INDC(NDS)-0833, 2021). A site's number counts its element's sites in the structure's order.", "Spin–orbit coupling is left out, which can move the gradients at and beside In. In our tests it moved some heavy elements' by next to nothing, and Bi's in Bi₂Se₃ by over half.", "The gradients are those of the magnetic state, whose order, uneven filling of the orbitals or slight distortion can give a site a gradient or an asymmetry that the structure's symmetry forbids. Where it makes a site's atoms differ, the largest is given. An NQR line leaves out the hyperfine field of that order, which would split it.", "The remaining notes are on the crystal's structure and ground state.", "In our tests on five chlorides and bromides, the gap in r²SCAN with a U was up to 1.5 eV too narrow.", "r²SCAN+U+rVV10 can choose the wrong magnetic order, or give one to a crystal that really has none.", "With a U, an order of the d orbitals can distort a crystal far more than it really does."], "caution": "Some of these results are doubtful; see the notes after them.", "values": {"sites": {"Na": {"Vzz_1e21_V_per_m2": 0.055, "asymmetry": 0.9, "isotope": "23Na", "quadrupole_coupling_size_MHz": 0.139, "highest_NQR_line_MHz": 0.078}, "In": {"Vzz_1e21_V_per_m2": -1.4, "asymmetry": 0.43, "isotope": "115In", "quadrupole_coupling_size_MHz": 26.2, "highest_NQR_line_MHz": 4.29}, "V": {"Vzz_1e21_V_per_m2": 7.1, "asymmetry": 0.24, "isotope": "51V", "quadrupole_coupling_size_MHz": 8.93, "highest_NQR_line_MHz": 1.9}, "Cl1": {"Vzz_1e21_V_per_m2": 7.64, "asymmetry": 0.55, "Vzz_axis": "along b (towards a neighbouring V)", "isotope": "35Cl", "quadrupole_coupling_size_MHz": 15.1, "highest_NQR_line_MHz": 7.91}, "Cl2": {"Vzz_1e21_V_per_m2": 7.44, "asymmetry": 0.58, "Vzz_axis": "along its bonds to Na and V", "isotope": "35Cl", "quadrupole_coupling_size_MHz": 14.7, "highest_NQR_line_MHz": 7.75}}}, "structure": {"cell": {"a": 7.014, "b": 10.058, "c": 7.226}, "sites": [["Na", "2a", 0, 0, 0], ["In", "4g", 0.4662, 0.2774, 0], ["V", "2c", 0, 0.5, 0], ["Cl", "4g", 0.0068, 0.2642, 0], ["Cl", "8h", 0.2422, 0.5013, 0.2302]], "relaxed_in": "r²SCAN+U+rVV10 (U = 1 eV on V)", "starting_structure": "a calculated one from the Alexandria database"}, "ground_state": {"method": "r²SCAN+U+rVV10", "program": "dft", "energy_above_hull_meV_per_atom": 86, "magnetic_order": "antiferromagnetic"}, "notes_on_the_results": {"notes": ["By Löwdin's projections, Cl1's p orbital along the axis of Vzz holds 1.77 electrons, and the two across it 1.88 each on average; Cl2's p orbital along the axis of Vzz holds 1.77 electrons, and the two across it 1.87 each on average. These counts move charge from anions to cations, so they compare only between sites with like neighbours, and to about 0.03 electron. In our tests an imbalance of under 0.2 electron followed the gradient poorly.", "Where the asymmetry is near 1, Vzz's sign and axis say little.", "The remaining notes are on the crystal's structure and ground state.", "The crystal's relaxation began in space group Pmmn with 20 atoms in the primitive cell, and didn't keep that symmetry.", "The spins lie 7.0 Å or more apart and hardly couple, so they would be paramagnetic at all but the lowest temperatures.", "The electrons with a U may settle in several states, and this is the lowest that a search found in this cell."]}, "run_times": {"this_property": ["r²SCAN+U+rVV10 single point with electric field gradients (40 atoms, 36 k-points, spin-polarised): 4.4 min on 16 vCPUs (Intel Xeon).", "r²SCAN+U+rVV10 single point (40 atoms, 36 k-points, spin-polarised): 11 min on 16 vCPUs (Intel Xeon).", "Together these used 4.1 vCPU-hours."]}}